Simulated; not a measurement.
{"series": "Na in the voids of amorphous equal alloys of Ru", "what_changes": "the other metal", "about": "These values are gathered from the members' own records, and the series may have further members that aren't given here. A pair of members is compared in the methods that have both. The methods disagree on it if two put it in opposite orders, each by more than any stated margin, and it's otherwise too close to tell if one is within that margin. Signs are counted likewise. A percentage is null where the mean size is within the margin. Agreement between methods doesn't show that they're right.", "quantities": [{"quantity": "the mean solution energy of an extra atom that was put into a void, against its element, in eV", "methods_and_checks": ["Plane-wave PAW DFT, on paths that a learned potential proposed, in cells of 100 to 120 atoms that learned potentials quenched. The other methods are single points on them, and PBEsol's and RPBE's are scaled to their own volumes. This missed its check. In 16 scored cases in glasses of metals alone, the main method's mean barrier was on average 48% from the measured activation energy of diffusion (Hahn et al., 1987; Dörner and Mehrer, 1991; Sharma et al., 1994; Faupel et al., 2003; Rigoni et al., 2024), and too low in all, where our mark was 20%. So these single hops' barriers and rates shouldn't be taken for those of long-range diffusion. Changes between guests in one glass were off by a mean of 0.18 eV, or 65% of their measured size, and 8 of the 8 over 0.3 eV had the right sign. Ag's mean barrier in CuZr was 32% over a doubtful measurement that we had set aside beforehand. No solution energy was checked. Sites differ, so in nitrides and carbides a case's mean solution energy has a standard error of about 0.24 eV (34% of its typical size), and its mean barrier one of 0.23 eV (18%). In other hosts those are 0.16 eV (26%) and 0.18 eV (16%)."], "members": [{"member": "amorphous Ru₅₀Ti₅₀", "note": "5 of 6 places gave a value. In 2 of 6 places it took a host atom's site.", "r²SCAN": 2.68, "PBEsol": 2.67, "RPBE": 2.67}, {"member": "amorphous Ru₅₀Zr₅₀", "note": "In 3 of 6 places it took a host atom's site.", "r²SCAN": 1.93, "PBEsol": 1.97, "RPBE": 1.94}, {"member": "amorphous Ru₅₀Ta₅₀", "note": "In 2 of 6 places it took a host atom's site.", "r²SCAN": 2.75, "PBEsol": 2.84, "RPBE": 2.8}], "agreement": {"margin": 0.05, "all methods": {"on_each_member's_sign": {"agree": 3, "disagree": 0}, "on_each_pair's_order": {"agree": 3, "disagree": 0}}, "PBEsol against r²SCAN": {"on_each_member's_sign": {"agree": 3, "disagree": 0}, "on_each_pair's_order": {"agree": 3, "disagree": 0}, "mean_difference": 0.04, "mean_absolute_difference_as_percent_of_the_mean_size": 1.9, "mean_absolute_difference_in_changes_between_members_as_percent_of_their_mean_size": 12.2}, "RPBE against r²SCAN": {"on_each_member's_sign": {"agree": 3, "disagree": 0}, "on_each_pair's_order": {"agree": 3, "disagree": 0}, "mean_difference": 0.0167, "mean_absolute_difference_as_percent_of_the_mean_size": 1.0, "mean_absolute_difference_in_changes_between_members_as_percent_of_their_mean_size": 7.3}}}, {"quantity": "the mean barrier of the lowest single hop that was found from where it came to rest, in eV", "methods_and_checks": ["Plane-wave PAW DFT, on paths that a learned potential proposed, in cells of 100 to 120 atoms that learned potentials quenched. The other methods are single points on them, and PBEsol's and RPBE's are scaled to their own volumes. This missed its check. In 16 scored cases in glasses of metals alone, the main method's mean barrier was on average 48% from the measured activation energy of diffusion (Hahn et al., 1987; Dörner and Mehrer, 1991; Sharma et al., 1994; Faupel et al., 2003; Rigoni et al., 2024), and too low in all, where our mark was 20%. So these single hops' barriers and rates shouldn't be taken for those of long-range diffusion. Changes between guests in one glass were off by a mean of 0.18 eV, or 65% of their measured size, and 8 of the 8 over 0.3 eV had the right sign. Ag's mean barrier in CuZr was 32% over a doubtful measurement that we had set aside beforehand. No solution energy was checked. Sites differ, so in nitrides and carbides a case's mean solution energy has a standard error of about 0.24 eV (34% of its typical size), and its mean barrier one of 0.23 eV (18%). In other hosts those are 0.16 eV (26%) and 0.18 eV (16%)."], "members": [{"member": "amorphous Ru₅₀Ti₅₀", "note": "5 of 6 places gave a value. In 2 of 6 places it took a host atom's site.", "r²SCAN": 0.77, "PBEsol": 0.76, "RPBE": 0.69}, {"member": "amorphous Ru₅₀Zr₅₀", "note": "In 3 of 6 places it took a host atom's site.", "r²SCAN": 1.42, "PBEsol": 1.46, "RPBE": 1.38}, {"member": "amorphous Ru₅₀Ta₅₀", "note": "In 2 of 6 places it took a host atom's site.", "r²SCAN": 1.64, "PBEsol": 1.66, "RPBE": 1.55}], "agreement": {"margin": 0.05, "all methods": {"on_each_member's_sign": {"agree": 3, "disagree": 0}, "on_each_pair's_order": {"agree": 3, "disagree": 0}}, "PBEsol against r²SCAN": {"on_each_member's_sign": {"agree": 3, "disagree": 0}, "on_each_pair's_order": {"agree": 3, "disagree": 0}, "mean_difference": 0.0167, "mean_absolute_difference_as_percent_of_the_mean_size": 1.8, "mean_absolute_difference_in_changes_between_members_as_percent_of_their_mean_size": 5.7}, "RPBE against r²SCAN": {"on_each_member's_sign": {"agree": 3, "disagree": 0}, "on_each_pair's_order": {"agree": 3, "disagree": 0}, "mean_difference": -0.07, "mean_absolute_difference_as_percent_of_the_mean_size": 5.5, "mean_absolute_difference_in_changes_between_members_as_percent_of_their_mean_size": 5.7}}}, {"quantity": "the mean energy at that hop's top, against the guest's element, in eV", "methods_and_checks": ["Plane-wave PAW DFT, on paths that a learned potential proposed, in cells of 100 to 120 atoms that learned potentials quenched. The other methods are single points on them, and PBEsol's and RPBE's are scaled to their own volumes. This missed its check. In 16 scored cases in glasses of metals alone, the main method's mean barrier was on average 48% from the measured activation energy of diffusion (Hahn et al., 1987; Dörner and Mehrer, 1991; Sharma et al., 1994; Faupel et al., 2003; Rigoni et al., 2024), and too low in all, where our mark was 20%. So these single hops' barriers and rates shouldn't be taken for those of long-range diffusion. Changes between guests in one glass were off by a mean of 0.18 eV, or 65% of their measured size, and 8 of the 8 over 0.3 eV had the right sign. Ag's mean barrier in CuZr was 32% over a doubtful measurement that we had set aside beforehand. No solution energy was checked. Sites differ, so in nitrides and carbides a case's mean solution energy has a standard error of about 0.24 eV (34% of its typical size), and its mean barrier one of 0.23 eV (18%). In other hosts those are 0.16 eV (26%) and 0.18 eV (16%)."], "members": [{"member": "amorphous Ru₅₀Ti₅₀", "note": "5 of 6 places gave a value. In 2 of 6 places it took a host atom's site.", "r²SCAN": 3.45, "PBEsol": 3.43, "RPBE": 3.36}, {"member": "amorphous Ru₅₀Zr₅₀", "note": "In 3 of 6 places it took a host atom's site.", "r²SCAN": 3.35, "PBEsol": 3.43, "RPBE": 3.32}, {"member": "amorphous Ru₅₀Ta₅₀", "note": "In 2 of 6 places it took a host atom's site.", "r²SCAN": 4.4, "PBEsol": 4.5, "RPBE": 4.35}], "agreement": {"margin": 0.05, "all methods": {"on_each_member's_sign": {"agree": 3, "disagree": 0}, "on_each_pair's_order": {"agree": 2, "disagree": 0, "too_close_to_tell": 1}}, "PBEsol against r²SCAN": {"on_each_member's_sign": {"agree": 3, "disagree": 0}, "on_each_pair's_order": {"agree": 2, "disagree": 0, "too_close_to_tell": 1}, "mean_difference": 0.0533, "mean_absolute_difference_as_percent_of_the_mean_size": 1.8, "mean_absolute_difference_in_changes_between_members_as_percent_of_their_mean_size": 11.4}, "RPBE against r²SCAN": {"on_each_member's_sign": {"agree": 3, "disagree": 0}, "on_each_pair's_order": {"agree": 2, "disagree": 0, "too_close_to_tell": 1}, "mean_difference": -0.0567, "mean_absolute_difference_as_percent_of_the_mean_size": 1.5, "mean_absolute_difference_in_changes_between_members_as_percent_of_their_mean_size": 5.7}}}]}